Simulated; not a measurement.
{"material": "amorphous B₀.₇Nb₀.₃O₁.₈ on 4H-SiC", "family": "amorphous insulators on GaN and silicon carbide", "design": {"channel": "4H-SiC", "host": "B", "guest": "Nb", "share": 0.3, "nitrogen": 0}, "what": "one periodic stack of amorphous B₀.₇Nb₀.₃O₁.₈ and 4H-SiC(0001), with two interfaces", "formula": "Nb12B28C120H24O84Si120", "method": "Quenched from the melt with the learned potential PET-MAD, and partly relaxed in r²SCAN with the channel's inner planes held. The barriers use this stack's line-up, HSE06 edges for the channel, and dielectric-dependent PBE0 edges for the vibrating glass. The channel is two mirrored halves, whose backs are capped with hydrogen and face each other across a gap.", "check_against_measurements": {"summary": "Barriers for holes were compared with 18 photoemission values from three groups, mostly of simple oxides on GaN. A change of insulator within one group's values was 0.63 eV off, against 1.03 eV for predicting no change, but among the metal oxides alone it was hardly better than predicting no change. Barriers for electrons failed the same check (1.6 eV off, no better than no change), and oxynitrides, the interface's own dipole and the other properties are unchecked.", "properties": {"barrier for holes": {"bar": "missed, with an error in a change of 0.63 eV, where 0.5 was allowed and predicting no change gives 1.03", "least_change_taken_as_resolved": "0.65 eV"}}, "failed": {"barrier for electrons": "an error in a change of 1.63 eV, against a bar of 0.50 and 1.60 for predicting no change"}}, "known_limit": "Against 12 measured cases on GaN and SiC, ten of this method's conduction edges were within about 0.8 eV, as often high as low. MgO's was about 3 eV too low, and that of an oxide of Al and Ti 1.5 eV too high. So a change in the barrier for electrons between insulators was no better than predicting none.", "caveats": ["By our own rule, a cell is partly crystallised if its cations' strongest Bragg peak is over half a perfect crystal's. Glassy ones have 0.15 to 0.4 of it, and some lie between.", "The hybrid's gaps of these glasses can miss those of real films by about 2 eV either way. Silica's is 9.9 eV against a measured 8.9 (Afanas'ev and Stesmans, 2000), and MgO's barriers on GaN are 2.3 eV for holes and 0.1 for electrons, against a measured 1.2 and 2.8 (Supardan and colleagues, 2019)."], "quench_ps": 13.8, "partly_crystallised": false, "strongest_bragg_peak_of_the_cations": 0.171, "barriers_ev": {"electrons": 1.345, "holes": 2.346}, "r2scan_gap_at_one_k_point_ev": 1.577, "largest_force_left_ev_angstrom": 0.073, "structure_from_learned_potential": {"lattice_angstrom": [[9.228, 5.328, 0.0], [-9.228, 5.328, 0.0], [0.0, 0.0, 47.582]], "sites_fractional": [["Si", 0.0008, 0.5027, 0.5741], ["Si", 0.1633, 0.8381, 0.5741], ["Si", 0.0001, 0.9956, 0.5752], ["Si", 0.1593, 0.329, 0.5759], ["Si", 0.3241, 0.6629, 0.5761], ["Si", 0.3324, 0.1671, 0.5745], ["Si", 0.4997, 0.5023, 0.5748], ["Si", 0.6612, 0.8242, 0.5772], ["Si", 0.4985, 0.0021, 0.5768], ["Si", 0.6663, 0.3309, 0.5756], ["Si", 0.8326, 0.6626, 0.5754], ["Si", 0.8367, 0.168, 0.5762], ["C", 0.165, 0.6705, 0.5619], ["C", 0.3329, 0.0011, 0.5621], ["C", 0.1646, 0.1656, 0.5627], ["C", 0.3283, 0.4974, 0.5634], ["C", 0.4961, 0.8309, 0.5648], ["C", 0.5, 0.3343, 0.5628], ["C", 0.6674, 0.6653, 0.5621], ["C", 0.8305, 0.996, 0.5646], ["C", 0.668, 0.165, 0.5632], ["C", 0.8317, 0.4966, 0.5625], ["C", 0.9956, 0.8305, 0.5612], ["C", 0.9988, 0.3347, 0.562], ["Si", 0.1667, 0.6676, 0.5225], ["Si", 0.3335, 0.0002, 0.5227], ["Si", 0.1663, 0.1666, 0.5229], ["Si", 0.3321, 0.4994, 0.5232], ["Si", 0.4992, 0.8329, 0.5238], ["Si", 0.5002, 0.3337, 0.5229], ["Si", 0.6672, 0.6669, 0.5228], ["Si", 0.8323, 0.9987, 0.5237], ["Si", 0.6672, 0.1664, 0.5233], ["Si", 0.8328, 0.4991, 0.5228], ["Si", 0.9989, 0.8327, 0.5223], ["Si", 0.9997, 0.3335, 0.5226], ["C", 0.1667, 0.5, 0.5099], ["C", 0.3333, 0.8333, 0.5099], ["C", 0.1667, 1.0, 0.5099], ["C", 0.3333, 0.3333, 0.5099], ["C", 0.5, 0.6667, 0.5099], ["C", 0.5, 0.1667, 0.5099], ["C", 0.6667, 0.5, 0.5099], ["C", 0.8333, 0.8333, 0.5099], ["C", 0.6667, 1.0, 0.5099], ["C", 0.8333, 0.3333, 0.5099], ["C", 0.0, 0.6667, 0.5099], ["C", 0.0, 0.1667, 0.5099], ["Si", 0.1667, 0.5, 0.4701], ["Si", 0.3333, 0.8333, 0.4701], ["Si", 0.1667, 1.0, 0.4701], ["Si", 0.3333, 0.3333, 0.4701], ["Si", 0.5, 0.6667, 0.4701], ["Si", 0.5, 0.1667, 0.4701], ["Si", 0.6667, 0.5, 0.4701], ["Si", 0.8333, 0.8333, 0.4701], ["Si", 0.6667, 1.0, 0.4701], ["Si", 0.8333, 0.3333, 0.4701], ["Si", 0.0, 0.6667, 0.4701], ["Si", 0.0, 0.1667, 0.4701], ["C", 0.1667, 0.6667, 0.4569], ["C", 0.3333, 0.0, 0.4569], ["C", 0.1667, 0.1667, 0.4569], ["C", 0.3333, 0.5, 0.4569], ["C", 0.5, 0.8333, 0.4569], ["C", 0.5, 0.3333, 0.4569], ["C", 0.6667, 0.6667, 0.4569], ["C", 0.8333, 0.0, 0.4569], ["C", 0.6667, 0.1667, 0.4569], ["C", 0.8333, 0.5, 0.4569], ["C", 0.0, 0.8333, 0.4569], ["C", 0.0, 0.3333, 0.4569], ["Si", 0.1667, 0.6667, 0.4172], ["Si", 0.3333, 0.0, 0.4172], ["Si", 0.1667, 0.1667, 0.4172], ["Si", 0.3333, 0.5, 0.4172], ["Si", 0.5, 0.8333, 0.4172], ["Si", 0.5, 0.3333, 0.4172], ["Si", 0.6667, 0.6667, 0.4172], ["Si", 0.8333, 0.0, 0.4172], ["Si", 0.6667, 0.1667, 0.4172], ["Si", 0.8333, 0.5, 0.4172], ["Si", 0.0, 0.8333, 0.4172], ["Si", 0.0, 0.3333, 0.4172], ["C", 1.0, 0.5, 0.4041], ["C", 0.1667, 0.8333, 0.4041], ["C", 0.0, 0.0, 0.4041], ["C", 0.1667, 0.3333, 0.4041], ["C", 0.3333, 0.6667, 0.4041], ["C", 0.3333, 0.1667, 0.4041], ["C", 0.5, 0.5, 0.4041], ["C", 0.6667, 0.8333, 0.4041], ["C", 0.5, 1.0, 0.4041], ["C", 0.6667, 0.3333, 0.4041], ["C", 0.8333, 0.6667, 0.4041], ["C", 0.8333, 0.1667, 0.4041], ["Si", 1.0, 0.5, 0.3643], ["Si", 0.1667, 0.8333, 0.3643], ["Si", 0.0, 0.0, 0.3643], ["Si", 0.1667, 0.3333, 0.3643], ["Si", 0.3333, 0.6667, 0.3643], ["Si", 0.3333, 0.1667, 0.3643], ["Si", 0.5, 0.5, 0.3643], ["Si", 0.6667, 0.8333, 0.3643], ["Si", 0.5, 1.0, 0.3643], ["Si", 0.6667, 0.3333, 0.3643], ["Si", 0.8333, 0.6667, 0.3643], ["Si", 0.8333, 0.1667, 0.3643], ["C", 0.1667, 0.6667, 0.351], ["C", 0.3333, 0.0, 0.351], ["C", 0.1667, 0.1667, 0.351], ["C", 0.3333, 0.5, 0.351], ["C", 0.5, 0.8333, 0.351], ["C", 0.5, 0.3333, 0.351], ["C", 0.6667, 0.6667, 0.351], ["C", 0.8333, 0.0, 0.351], ["C", 0.6667, 0.1667, 0.351], ["C", 0.8333, 0.5, 0.351], ["C", 0.0, 0.8333, 0.351], ["C", 0.0, 0.3333, 0.351], ["H", 0.1667, 0.6667, 0.3285], ["H", 0.3333, 0.0, 0.3285], ["H", 0.1667, 0.1667, 0.3285], ["H", 0.3333, 0.5, 0.3285], ["H", 0.5, 0.8333, 0.3285], ["H", 0.5, 0.3333, 0.3285], ["H", 0.6667, 0.6667, 0.3285], ["H", 0.8333, 0.0, 0.3285], ["H", 0.6667, 0.1667, 0.3285], ["H", 0.8333, 0.5, 0.3285], ["H", 0.0, 0.8333, 0.3285], ["H", 0.0, 0.3333, 0.3285], ["Si", 0.9983, 0.5014, 0.0013], ["Si", 0.1646, 0.8351, 0.0005], ["Si", 0.9997, 0.0038, 0.0], ["Si", 0.1611, 0.332, 0.0004], ["Si", 0.3264, 0.665, 0.9978], ["Si", 0.3281, 0.1712, 0.999], ["Si", 0.5006, 0.5049, 0.9988], ["Si", 0.6671, 0.8402, 0.0001], ["Si", 0.4966, 0.0052, 0.999], ["Si", 0.6664, 0.3374, 0.9998], ["Si", 0.8346, 0.6741, 0.9991], ["Si", 0.8332, 0.1706, 0.0013], ["C", 0.1659, 0.6689, 0.0132], ["C", 0.3311, 0.0044, 0.0125], ["C", 0.1646, 0.1689, 0.0139], ["C", 0.3315, 0.5015, 0.0118], ["C", 0.4951, 0.8347, 0.0114], ["C", 0.4982, 0.3363, 0.0122], ["C", 0.6662, 0.671, 0.0124], ["C", 0.8332, 0.0035, 0.0136], ["C", 0.6644, 0.1689, 0.013], ["C", 0.8318, 0.5049, 0.0129], ["C", 0.9995, 0.837, 0.0136], ["C", 0.9987, 0.3357, 0.0146], ["Si", 0.167, 0.6671, 0.0529], ["Si", 0.333, 0.0011, 0.0526], ["Si", 0.1664, 0.1669, 0.0531], ["Si", 0.3332, 0.5005, 0.0523], ["Si", 0.4986, 0.8333, 0.0521], ["Si", 0.4994, 0.3338, 0.0524], ["Si", 0.6667, 0.6673, 0.0525], ["Si", 0.8336, 0.0006, 0.0531], ["Si", 0.666, 0.1669, 0.0528], ["Si", 0.833, 0.501, 0.0527], ["Si", 0.9999, 0.8339, 0.0529], ["Si", 1.0, 0.3335, 0.0535], ["C", 0.1667, 0.5, 0.066], ["C", 0.3333, 0.8333, 0.066], ["C", 0.1667, 1.0, 0.066], ["C", 0.3333, 0.3333, 0.066], ["C", 0.5, 0.6667, 0.066], ["C", 0.5, 0.1667, 0.066], ["C", 0.6667, 0.5, 0.066], ["C", 0.8333, 0.8333, 0.066], ["C", 0.6667, 1.0, 0.066], ["C", 0.8333, 0.3333, 0.066], ["C", 0.0, 0.6667, 0.066], ["C", 0.0, 0.1667, 0.066], ["Si", 0.1667, 0.5, 0.1058], ["Si", 0.3333, 0.8333, 0.1058], ["Si", 0.1667, 1.0, 0.1058], ["Si", 0.3333, 0.3333, 0.1058], ["Si", 0.5, 0.6667, 0.1058], ["Si", 0.5, 0.1667, 0.1058], ["Si", 0.6667, 0.5, 0.1058], ["Si", 0.8333, 0.8333, 0.1058], ["Si", 0.6667, 1.0, 0.1058], ["Si", 0.8333, 0.3333, 0.1058], ["Si", 0.0, 0.6667, 0.1058], ["Si", 0.0, 0.1667, 0.1058], ["C", 0.1667, 0.6667, 0.1191], ["C", 0.3333, 0.0, 0.1191], ["C", 0.1667, 0.1667, 0.1191], ["C", 0.3333, 0.5, 0.1191], ["C", 0.5, 0.8333, 0.1191], ["C", 0.5, 0.3333, 0.1191], ["C", 0.6667, 0.6667, 0.1191], ["C", 0.8333, 0.0, 0.1191], ["C", 0.6667, 0.1667, 0.1191], ["C", 0.8333, 0.5, 0.1191], ["C", 0.0, 0.8333, 0.1191], ["C", 0.0, 0.3333, 0.1191], ["Si", 0.1667, 0.6667, 0.1588], ["Si", 0.3333, 0.0, 0.1588], ["Si", 0.1667, 0.1667, 0.1588], ["Si", 0.3333, 0.5, 0.1588], ["Si", 0.5, 0.8333, 0.1588], ["Si", 0.5, 0.3333, 0.1588], ["Si", 0.6667, 0.6667, 0.1588], ["Si", 0.8333, 0.0, 0.1588], ["Si", 0.6667, 0.1667, 0.1588], ["Si", 0.8333, 0.5, 0.1588], ["Si", 0.0, 0.8333, 0.1588], ["Si", 0.0, 0.3333, 0.1588], ["C", 1.0, 0.5, 0.1719], ["C", 0.1667, 0.8333, 0.1719], ["C", 0.0, 0.0, 0.1719], ["C", 0.1667, 0.3333, 0.1719], ["C", 0.3333, 0.6667, 0.1719], ["C", 0.3333, 0.1667, 0.1719], ["C", 0.5, 0.5, 0.1719], ["C", 0.6667, 0.8333, 0.1719], ["C", 0.5, 1.0, 0.1719], ["C", 0.6667, 0.3333, 0.1719], ["C", 0.8333, 0.6667, 0.1719], ["C", 0.8333, 0.1667, 0.1719], ["Si", 1.0, 0.5, 0.2117], ["Si", 0.1667, 0.8333, 0.2117], ["Si", 0.0, 0.0, 0.2117], ["Si", 0.1667, 0.3333, 0.2117], ["Si", 0.3333, 0.6667, 0.2117], ["Si", 0.3333, 0.1667, 0.2117], ["Si", 0.5, 0.5, 0.2117], ["Si", 0.6667, 0.8333, 0.2117], ["Si", 0.5, 1.0, 0.2117], ["Si", 0.6667, 0.3333, 0.2117], ["Si", 0.8333, 0.6667, 0.2117], ["Si", 0.8333, 0.1667, 0.2117], ["C", 0.1667, 0.6667, 0.2249], ["C", 0.3333, 0.0, 0.2249], ["C", 0.1667, 0.1667, 0.2249], ["C", 0.3333, 0.5, 0.2249], ["C", 0.5, 0.8333, 0.2249], ["C", 0.5, 0.3333, 0.2249], ["C", 0.6667, 0.6667, 0.2249], ["C", 0.8333, 0.0, 0.2249], ["C", 0.6667, 0.1667, 0.2249], ["C", 0.8333, 0.5, 0.2249], ["C", 0.0, 0.8333, 0.2249], ["C", 0.0, 0.3333, 0.2249], ["H", 0.1667, 0.6667, 0.2474], ["H", 0.3333, 0.0, 0.2474], ["H", 0.1667, 0.1667, 0.2474], ["H", 0.3333, 0.5, 0.2474], ["H", 0.5, 0.8333, 0.2474], ["H", 0.5, 0.3333, 0.2474], ["H", 0.6667, 0.6667, 0.2474], ["H", 0.8333, 0.0, 0.2474], ["H", 0.6667, 0.1667, 0.2474], ["H", 0.8333, 0.5, 0.2474], ["H", 0.0, 0.8333, 0.2474], ["H", 0.0, 0.3333, 0.2474], ["B", 0.2611, 0.6266, 0.936], ["B", 0.5717, 0.7065, 0.8646], ["O", 0.4965, 0.7028, 0.841], ["O", 0.5445, 0.6348, 0.6525], ["O", 0.5899, 0.6988, 0.9292], ["O", 0.135, 0.6387, 0.6494], ["O", 0.1249, 0.246, 0.8576], ["O", 0.3204, 0.4146, 0.7408], ["O", 0.2752, 0.3187, 0.9101], ["O", 0.7416, 0.2403, 0.8565], ["B", 0.5948, 0.4992, 0.8911], ["B", 0.5641, 0.5672, 0.9388], ["O", 0.4046, 0.2482, 0.7361], ["O", 0.8413, 0.1867, 0.967], ["O", 0.971, 0.3618, 0.8785], ["O", 0.2624, 0.0288, 0.7608], ["O", 0.2237, 0.3833, 0.8158], ["O", 0.9985, 0.4893, 0.9674], ["O", 0.5051, 0.5243, 0.6089], ["Nb", 0.5954, 0.2888, 0.846], ["O", 0.9748, 0.3384, 0.7378], ["B", 0.1753, 0.2572, 0.8309], ["O", 0.7999, 0.3408, 0.9254], ["O", 0.6601, 0.941, 0.921], ["O", 0.7169, 0.0695, 0.7462], ["O", 0.5172, 0.1398, 0.7609], ["Nb", 0.9531, 0.6448, 0.6424], ["O", 0.1554, 0.5654, 0.7466], ["O", 0.0413, 0.8753, 0.7391], ["Nb", 0.6208, 0.0689, 0.781], ["B", 0.672, 0.2944, 0.9397], ["O", 0.8407, 0.6509, 0.6094], ["O", 0.0219, 0.5251, 0.6092], ["O", 0.6093, 0.8925, 0.791], ["O", 0.008, 0.006, 0.9657], ["O", 0.8473, 0.6955, 0.9648], ["B", 0.0975, 0.2439, 0.6725], ["O", 0.4898, 0.9144, 0.8867], ["O", 0.6348, 0.4154, 0.8772], ["O", 0.7962, 0.6851, 0.737], ["Nb", 0.9579, 0.3353, 0.9413], ["O", 0.1282, 0.3093, 0.6102], ["O", 0.3089, 0.9006, 0.7062], ["O", 0.1461, 0.8509, 0.6085], ["O", 0.1249, 0.7809, 0.7753], ["Nb", 0.1911, 0.4416, 0.7221], ["O", 0.6391, 0.7862, 0.6113], ["O", 0.7911, 0.2192, 0.7961], ["B", 0.5574, 0.7535, 0.7811], ["O", 0.3292, 0.7245, 0.9151], ["O", 0.1993, 0.6646, 0.8102], ["O", 0.3668, 0.8933, 0.7938], ["B", 0.0245, 0.4532, 0.7568], ["O", 0.2878, 0.644, 0.6105], ["O", 0.5072, 0.5125, 0.9646], ["O", 0.0639, 0.2414, 0.701], ["O", 0.1402, 0.3137, 0.9662], ["Nb", 0.313, 0.5853, 0.8236], ["B", 0.2234, 0.7763, 0.7924], ["B", 0.4628, 0.0561, 0.9392], ["O", 0.49, 0.0158, 0.9648], ["O", 0.68, 0.8676, 0.9666], ["B", 0.3762, 0.98, 0.6867], ["O", 0.9909, 0.2125, 0.653], ["O", 0.3538, 0.9555, 0.9223], ["O", 0.496, 0.4529, 0.7055], ["B", 0.0656, 0.904, 0.6228], ["O", 0.1795, 0.1411, 0.82], ["O", 0.427, 0.6414, 0.7897], ["Nb", 0.4244, 0.4532, 0.6719], ["O", 0.9897, 0.7099, 0.913], ["O", 0.3413, 0.1686, 0.6094], ["O", 0.4957, 0.0292, 0.6103], ["O", 0.2639, 0.9779, 0.8268], ["O", 0.3093, 0.1774, 0.9646], ["O", 0.953, 0.3906, 0.8297], ["B", 0.3848, 0.9895, 0.815], ["B", 0.3928, 0.1399, 0.7526], ["O", 0.3102, 0.6541, 0.9632], ["Nb", 0.169, 0.1794, 0.938], ["B", 0.9009, 0.3552, 0.803], ["B", 0.9972, 0.2327, 0.6246], ["O", 0.4996, 0.3404, 0.6536], ["O", 0.867, 0.1802, 0.6104], ["B", 0.6077, 0.9009, 0.8938], ["O", 0.8304, 0.5419, 0.6671], ["O", 0.5858, 0.4848, 0.9198], ["B", 0.9004, 0.8272, 0.7329], ["O", 0.2558, 0.5308, 0.864], ["O", 0.1082, 0.0068, 0.919], ["Nb", 0.0166, 0.822, 0.9409], ["O", 0.6587, 0.4032, 0.8176], ["O", 0.5238, 0.0955, 0.8188], ["O", 0.235, 0.2853, 0.6643], ["O", 0.0185, 0.9869, 0.6096], ["B", 0.6437, 0.8353, 0.9395], ["O", 0.0112, 0.2155, 0.9194], ["O", 0.4462, 0.0627, 0.6654], ["B", 0.2736, 0.109, 0.8334], ["B", 0.8857, 0.3288, 0.8553], ["Nb", 0.904, 0.109, 0.7351], ["B", 0.388, 0.8659, 0.9081], ["B", 0.1594, 0.6035, 0.6239], ["O", 0.9702, 0.4543, 0.782], ["B", 0.1439, 0.8954, 0.7583], ["O", 0.657, 0.3197, 0.6103], ["O", 0.6631, 0.8397, 0.8765], ["O", 0.9991, 0.1212, 0.7646], ["Nb", 0.1526, 0.374, 0.8874], ["O", 0.3842, 0.2074, 0.8491], ["O", 0.0219, 0.8495, 0.649], ["B", 0.5657, 0.6522, 0.6244], ["O", 0.1536, 0.4952, 0.9251], ["O", 0.6425, 0.7401, 0.7616], ["O", 0.2908, 0.5234, 0.6894], ["O", 0.158, 0.8262, 0.966], ["B", 0.4563, 0.3975, 0.7361], ["O", 0.5494, 0.1874, 0.9275], ["O", 0.5714, 0.4909, 0.753], ["O", 0.6706, 0.3444, 0.9658], ["B", 0.6662, 0.6344, 0.7506], ["O", 0.5538, 0.5813, 0.8754], ["O", 0.8673, 0.9255, 0.7206], ["Nb", 0.4927, 0.1888, 0.6327]]}, "structure_after_r2scan": {"lattice_angstrom": [[9.228, 5.328, 0.0], [-9.228, 5.328, 0.0], [0.0, 0.0, 47.582]], "sites_fractional": [["Si", 0.0023, 0.5019, 0.5743], ["Si", 0.1648, 0.837, 0.5742], ["Si", 0.0019, 0.9951, 0.5756], ["Si", 0.1621, 0.3289, 0.576], ["Si", 0.326, 0.6623, 0.5763], ["Si", 0.3345, 0.1659, 0.5753], ["Si", 0.5011, 0.5018, 0.5753], ["Si", 0.6628, 0.8238, 0.5774], ["Si", 0.5007, 0.0004, 0.5766], ["Si", 0.6682, 0.3298, 0.5756], ["Si", 0.8335, 0.6617, 0.5757], ["Si", 0.8393, 0.1673, 0.577], ["C", 0.1665, 0.6697, 0.562], ["C", 0.3344, 0.0001, 0.5622], ["C", 0.1667, 0.1651, 0.563], ["C", 0.3303, 0.4971, 0.5635], ["C", 0.4977, 0.8298, 0.5647], ["C", 0.5013, 0.3338, 0.5631], ["C", 0.6684, 0.6645, 0.5622], ["C", 0.8321, 0.9955, 0.5649], ["C", 0.6705, 0.1641, 0.5632], ["C", 0.8332, 0.4962, 0.5626], ["C", 0.9968, 0.8299, 0.5614], ["C", 0.0005, 0.334, 0.5622], ["Si", 0.1669, 0.6676, 0.5226], ["Si", 0.3336, 1.0, 0.5228], ["Si", 0.1669, 0.1664, 0.5231], ["Si", 0.3324, 0.4993, 0.5233], ["Si", 0.4994, 0.8326, 0.5238], ["Si", 0.5003, 0.3336, 0.5231], ["Si", 0.6675, 0.6666, 0.5229], ["Si", 0.8325, 0.9986, 0.5238], ["Si", 0.6679, 0.1662, 0.5234], ["Si", 0.8331, 0.499, 0.5229], ["Si", 0.9989, 0.8325, 0.5225], ["Si", 0.9997, 0.3334, 0.5228], ["C", 0.1667, 0.5, 0.5099], ["C", 0.3333, 0.8333, 0.5099], ["C", 0.1667, 1.0, 0.5099], ["C", 0.3333, 0.3333, 0.5099], ["C", 0.5, 0.6667, 0.5099], ["C", 0.5, 0.1667, 0.5099], ["C", 0.6667, 0.5, 0.5099], ["C", 0.8333, 0.8333, 0.5099], ["C", 0.6667, 1.0, 0.5099], ["C", 0.8333, 0.3333, 0.5099], ["C", 0.0, 0.6667, 0.5099], ["C", 0.0, 0.1667, 0.5099], ["Si", 0.1667, 0.5, 0.4701], ["Si", 0.3333, 0.8333, 0.4701], ["Si", 0.1667, 1.0, 0.4701], ["Si", 0.3333, 0.3333, 0.4701], ["Si", 0.5, 0.6667, 0.4701], ["Si", 0.5, 0.1667, 0.4701], ["Si", 0.6667, 0.5, 0.4701], ["Si", 0.8333, 0.8333, 0.4701], ["Si", 0.6667, 1.0, 0.4701], ["Si", 0.8333, 0.3333, 0.4701], ["Si", 0.0, 0.6667, 0.4701], ["Si", 0.0, 0.1667, 0.4701], ["C", 0.1667, 0.6667, 0.4569], ["C", 0.3333, 0.0, 0.4569], ["C", 0.1667, 0.1667, 0.4569], ["C", 0.3333, 0.5, 0.4569], ["C", 0.5, 0.8333, 0.4569], ["C", 0.5, 0.3333, 0.4569], ["C", 0.6667, 0.6667, 0.4569], ["C", 0.8333, 0.0, 0.4569], ["C", 0.6667, 0.1667, 0.4569], ["C", 0.8333, 0.5, 0.4569], ["C", 0.0, 0.8333, 0.4569], ["C", 0.0, 0.3333, 0.4569], ["Si", 0.1667, 0.6667, 0.4172], ["Si", 0.3333, 0.0, 0.4172], ["Si", 0.1667, 0.1667, 0.4172], ["Si", 0.3333, 0.5, 0.4172], ["Si", 0.5, 0.8333, 0.4172], ["Si", 0.5, 0.3333, 0.4172], ["Si", 0.6667, 0.6667, 0.4172], ["Si", 0.8333, 0.0, 0.4172], ["Si", 0.6667, 0.1667, 0.4172], ["Si", 0.8333, 0.5, 0.4172], ["Si", 0.0, 0.8333, 0.4172], ["Si", 0.0, 0.3333, 0.4172], ["C", 1.0, 0.5, 0.4041], ["C", 0.1667, 0.8333, 0.4041], ["C", 0.0, 0.0, 0.4041], ["C", 0.1667, 0.3333, 0.4041], ["C", 0.3333, 0.6667, 0.4041], ["C", 0.3333, 0.1667, 0.4041], ["C", 0.5, 0.5, 0.4041], ["C", 0.6667, 0.8333, 0.4041], ["C", 0.5, 1.0, 0.4041], ["C", 0.6667, 0.3333, 0.4041], ["C", 0.8333, 0.6667, 0.4041], ["C", 0.8333, 0.1667, 0.4041], ["Si", 1.0, 0.5, 0.3643], ["Si", 0.1667, 0.8333, 0.3643], ["Si", 0.0, 0.0, 0.3643], ["Si", 0.1667, 0.3333, 0.3643], ["Si", 0.3333, 0.6667, 0.3643], ["Si", 0.3333, 0.1667, 0.3643], ["Si", 0.5, 0.5, 0.3643], ["Si", 0.6667, 0.8333, 0.3643], ["Si", 0.5, 1.0, 0.3643], ["Si", 0.6667, 0.3333, 0.3643], ["Si", 0.8333, 0.6667, 0.3643], ["Si", 0.8333, 0.1667, 0.3643], ["C", 0.1667, 0.6667, 0.351], ["C", 0.3333, 0.0, 0.351], ["C", 0.1667, 0.1667, 0.351], ["C", 0.3333, 0.5, 0.351], ["C", 0.5, 0.8333, 0.351], ["C", 0.5, 0.3333, 0.351], ["C", 0.6667, 0.6667, 0.351], ["C", 0.8333, 0.0, 0.351], ["C", 0.6667, 0.1667, 0.351], ["C", 0.8333, 0.5, 0.351], ["C", 0.0, 0.8333, 0.351], ["C", 0.0, 0.3333, 0.351], ["H", 0.1667, 0.6667, 0.3285], ["H", 0.3333, 0.0, 0.3285], ["H", 0.1667, 0.1667, 0.3285], ["H", 0.3333, 0.5, 0.3285], ["H", 0.5, 0.8333, 0.3285], ["H", 0.5, 0.3333, 0.3285], ["H", 0.6667, 0.6667, 0.3285], ["H", 0.8333, 0.0, 0.3285], ["H", 0.6667, 0.1667, 0.3285], ["H", 0.8333, 0.5, 0.3285], ["H", 0.0, 0.8333, 0.3285], ["H", 0.0, 0.3333, 0.3285], ["Si", 0.9996, 0.4991, 0.0012], ["Si", 0.1659, 0.8335, 0.0007], ["Si", 0.0005, 0.0016, 0.0003], ["Si", 0.1628, 0.3301, 0.0007], ["Si", 0.3286, 0.6636, 0.9985], ["Si", 0.3301, 0.1694, 0.9998], ["Si", 0.5031, 0.5034, 0.9988], ["Si", 0.6671, 0.8374, 0.0007], ["Si", 0.4981, 0.0022, 0.9994], ["Si", 0.6671, 0.3346, 0.9999], ["Si", 0.8359, 0.6719, 0.9997], ["Si", 0.8348, 0.169, 0.0012], ["C", 0.1667, 0.6671, 0.0132], ["C", 0.3327, 0.0025, 0.0126], ["C", 0.1657, 0.1671, 0.0142], ["C", 0.3336, 0.4998, 0.0118], ["C", 0.4962, 0.8328, 0.012], ["C", 0.5001, 0.3353, 0.0123], ["C", 0.6674, 0.6694, 0.0127], ["C", 0.834, 0.0019, 0.0135], ["C", 0.6658, 0.167, 0.0129], ["C", 0.8329, 0.5023, 0.0128], ["C", 0.0009, 0.8353, 0.0138], ["C", 0.0001, 0.3341, 0.0146], ["Si", 0.1669, 0.6667, 0.0528], ["Si", 0.3331, 0.0006, 0.0526], ["Si", 0.1664, 0.1665, 0.0531], ["Si", 0.3335, 0.5, 0.0522], ["Si", 0.4987, 0.8329, 0.0523], ["Si", 0.4998, 0.3337, 0.0524], ["Si", 0.6668, 0.6669, 0.0526], ["Si", 0.8338, 0.0005, 0.053], ["Si", 0.6663, 0.1666, 0.0527], ["Si", 0.8332, 0.5005, 0.0526], ["Si", 0.0001, 0.8337, 0.053], ["Si", 0.0, 0.3332, 0.0534], ["C", 0.1667, 0.5, 0.066], ["C", 0.3333, 0.8333, 0.066], ["C", 0.1667, 1.0, 0.066], ["C", 0.3333, 0.3333, 0.066], ["C", 0.5, 0.6667, 0.066], ["C", 0.5, 0.1667, 0.066], ["C", 0.6667, 0.5, 0.066], ["C", 0.8333, 0.8333, 0.066], ["C", 0.6667, 1.0, 0.066], ["C", 0.8333, 0.3333, 0.066], ["C", 0.0, 0.6667, 0.066], ["C", 0.0, 0.1667, 0.066], ["Si", 0.1667, 0.5, 0.1058], ["Si", 0.3333, 0.8333, 0.1058], ["Si", 0.1667, 1.0, 0.1058], ["Si", 0.3333, 0.3333, 0.1058], ["Si", 0.5, 0.6667, 0.1058], ["Si", 0.5, 0.1667, 0.1058], ["Si", 0.6667, 0.5, 0.1058], ["Si", 0.8333, 0.8333, 0.1058], ["Si", 0.6667, 1.0, 0.1058], ["Si", 0.8333, 0.3333, 0.1058], ["Si", 0.0, 0.6667, 0.1058], ["Si", 0.0, 0.1667, 0.1058], ["C", 0.1667, 0.6667, 0.1191], ["C", 0.3333, 0.0, 0.1191], ["C", 0.1667, 0.1667, 0.1191], ["C", 0.3333, 0.5, 0.1191], ["C", 0.5, 0.8333, 0.1191], ["C", 0.5, 0.3333, 0.1191], ["C", 0.6667, 0.6667, 0.1191], ["C", 0.8333, 0.0, 0.1191], ["C", 0.6667, 0.1667, 0.1191], ["C", 0.8333, 0.5, 0.1191], ["C", 0.0, 0.8333, 0.1191], ["C", 0.0, 0.3333, 0.1191], ["Si", 0.1667, 0.6667, 0.1588], ["Si", 0.3333, 0.0, 0.1588], ["Si", 0.1667, 0.1667, 0.1588], ["Si", 0.3333, 0.5, 0.1588], ["Si", 0.5, 0.8333, 0.1588], ["Si", 0.5, 0.3333, 0.1588], ["Si", 0.6667, 0.6667, 0.1588], ["Si", 0.8333, 0.0, 0.1588], ["Si", 0.6667, 0.1667, 0.1588], ["Si", 0.8333, 0.5, 0.1588], ["Si", 0.0, 0.8333, 0.1588], ["Si", 0.0, 0.3333, 0.1588], ["C", 1.0, 0.5, 0.1719], ["C", 0.1667, 0.8333, 0.1719], ["C", 0.0, 0.0, 0.1719], ["C", 0.1667, 0.3333, 0.1719], ["C", 0.3333, 0.6667, 0.1719], ["C", 0.3333, 0.1667, 0.1719], ["C", 0.5, 0.5, 0.1719], ["C", 0.6667, 0.8333, 0.1719], ["C", 0.5, 1.0, 0.1719], ["C", 0.6667, 0.3333, 0.1719], ["C", 0.8333, 0.6667, 0.1719], ["C", 0.8333, 0.1667, 0.1719], ["Si", 1.0, 0.5, 0.2117], ["Si", 0.1667, 0.8333, 0.2117], ["Si", 0.0, 0.0, 0.2117], ["Si", 0.1667, 0.3333, 0.2117], ["Si", 0.3333, 0.6667, 0.2117], ["Si", 0.3333, 0.1667, 0.2117], ["Si", 0.5, 0.5, 0.2117], ["Si", 0.6667, 0.8333, 0.2117], ["Si", 0.5, 1.0, 0.2117], ["Si", 0.6667, 0.3333, 0.2117], ["Si", 0.8333, 0.6667, 0.2117], ["Si", 0.8333, 0.1667, 0.2117], ["C", 0.1667, 0.6667, 0.2249], ["C", 0.3333, 0.0, 0.2249], ["C", 0.1667, 0.1667, 0.2249], ["C", 0.3333, 0.5, 0.2249], ["C", 0.5, 0.8333, 0.2249], ["C", 0.5, 0.3333, 0.2249], ["C", 0.6667, 0.6667, 0.2249], ["C", 0.8333, 0.0, 0.2249], ["C", 0.6667, 0.1667, 0.2249], ["C", 0.8333, 0.5, 0.2249], ["C", 0.0, 0.8333, 0.2249], ["C", 0.0, 0.3333, 0.2249], ["H", 0.1667, 0.6667, 0.2474], ["H", 0.3333, 0.0, 0.2474], ["H", 0.1667, 0.1667, 0.2474], ["H", 0.3333, 0.5, 0.2474], ["H", 0.5, 0.8333, 0.2474], ["H", 0.5, 0.3333, 0.2474], ["H", 0.6667, 0.6667, 0.2474], ["H", 0.8333, 0.0, 0.2474], ["H", 0.6667, 0.1667, 0.2474], ["H", 0.8333, 0.5, 0.2474], ["H", 0.0, 0.8333, 0.2474], ["H", 0.0, 0.3333, 0.2474], ["B", 0.2773, 0.6197, 0.9365], ["B", 0.603, 0.6984, 0.8653], ["O", 0.527, 0.6941, 0.8419], ["O", 0.5661, 0.6367, 0.653], ["O", 0.6343, 0.6994, 0.9297], ["O", 0.1376, 0.6363, 0.6496], ["O", 0.1378, 0.2355, 0.8595], ["O", 0.3507, 0.3783, 0.741], ["O", 0.2891, 0.3185, 0.9119], ["O", 0.7647, 0.2239, 0.859], ["B", 0.6144, 0.4837, 0.8921], ["B", 0.5859, 0.5621, 0.9394], ["O", 0.4589, 0.2319, 0.7325], ["O", 0.8476, 0.1861, 0.9668], ["O", 0.9913, 0.3636, 0.8812], ["O", 0.308, 0.0132, 0.7572], ["O", 0.2522, 0.3652, 0.8178], ["O", 0.0024, 0.4837, 0.9673], ["O", 0.5081, 0.5245, 0.6095], ["Nb", 0.6249, 0.277, 0.8461], ["O", 0.0088, 0.3118, 0.7405], ["B", 0.191, 0.2388, 0.8332], ["O", 0.8023, 0.3353, 0.9258], ["O", 0.6843, 0.9361, 0.9208], ["O", 0.7544, 0.0431, 0.7472], ["O", 0.5628, 0.1264, 0.7611], ["Nb", 0.956, 0.6438, 0.6421], ["O", 0.1924, 0.5352, 0.7507], ["O", 0.0853, 0.853, 0.7363], ["Nb", 0.6578, 0.0459, 0.7814], ["B", 0.6726, 0.2881, 0.9397], ["O", 0.8402, 0.6498, 0.6098], ["O", 0.024, 0.5247, 0.6094], ["O", 0.6485, 0.8712, 0.792], ["O", 0.0093, 0.003, 0.966], ["O", 0.8489, 0.6901, 0.9655], ["B", 0.12, 0.2405, 0.6715], ["O", 0.5145, 0.9005, 0.8861], ["O", 0.6461, 0.3928, 0.8785], ["O", 0.8377, 0.6629, 0.7371], ["Nb", 0.9637, 0.3326, 0.9407], ["O", 0.1345, 0.3111, 0.6103], ["O", 0.4312, 0.9306, 0.7113], ["O", 0.1481, 0.8492, 0.6088], ["O", 0.1712, 0.7669, 0.7734], ["Nb", 0.223, 0.4156, 0.7245], ["O", 0.6434, 0.7873, 0.6115], ["O", 0.8253, 0.1912, 0.7981], ["B", 0.6054, 0.731, 0.7837], ["O", 0.3638, 0.7113, 0.9157], ["O", 0.2392, 0.6511, 0.8094], ["O", 0.4089, 0.8818, 0.7938], ["B", 0.0567, 0.4252, 0.7595], ["O", 0.2906, 0.6444, 0.6106], ["O", 0.5146, 0.5116, 0.9644], ["O", 0.0912, 0.2254, 0.7004], ["O", 0.1429, 0.3093, 0.9665], ["Nb", 0.3488, 0.569, 0.8235], ["B", 0.2671, 0.7628, 0.7913], ["B", 0.4711, 0.0426, 0.9388], ["O", 0.4921, 0.0071, 0.9653], ["O", 0.6744, 0.8609, 0.9672], ["B", 0.4454, 0.9938, 0.689], ["O", 0.0066, 0.2078, 0.6532], ["O", 0.3719, 0.9355, 0.9213], ["O", 0.5288, 0.4451, 0.7048], ["B", 0.068, 0.9028, 0.623], ["O", 0.1846, 0.1156, 0.8233], ["O", 0.4712, 0.6196, 0.7907], ["Nb", 0.4502, 0.4535, 0.6721], ["O", 0.9926, 0.6968, 0.9145], ["O", 0.3462, 0.1654, 0.6101], ["O", 0.5008, 0.0226, 0.6103], ["O", 0.2957, 0.9722, 0.8231], ["O", 0.3121, 0.1746, 0.9653], ["O", 0.9774, 0.3699, 0.8317], ["B", 0.4205, 0.9836, 0.8135], ["B", 0.442, 0.1228, 0.7496], ["O", 0.3145, 0.6506, 0.964], ["Nb", 0.1716, 0.1719, 0.939], ["B", 0.9283, 0.3307, 0.805], ["B", 0.0057, 0.2309, 0.6249], ["O", 0.5175, 0.3359, 0.6537], ["O", 0.8734, 0.1788, 0.6113], ["B", 0.6356, 0.8934, 0.8935], ["O", 0.8372, 0.5418, 0.6675], ["O", 0.6014, 0.472, 0.921], ["B", 0.9418, 0.8035, 0.7316], ["O", 0.2833, 0.5213, 0.8636], ["O", 0.1152, 0.0001, 0.9198], ["Nb", 0.0162, 0.814, 0.9411], ["O", 0.7122, 0.3996, 0.8198], ["O", 0.5584, 0.0871, 0.8185], ["O", 0.2578, 0.2927, 0.6622], ["O", 0.0212, 0.9864, 0.61], ["B", 0.6647, 0.8311, 0.9397], ["O", 0.0217, 0.2108, 0.9198], ["O", 0.4598, 0.0596, 0.6653], ["B", 0.2986, 0.0989, 0.8308], ["B", 0.9086, 0.3166, 0.8574], ["Nb", 0.938, 0.0819, 0.7341], ["B", 0.4134, 0.8505, 0.9076], ["B", 0.162, 0.6034, 0.6239], ["O", 0.9972, 0.4295, 0.784], ["B", 0.1902, 0.8788, 0.7555], ["O", 0.663, 0.3169, 0.6102], ["O", 0.6945, 0.8319, 0.8772], ["O", 0.0356, 0.0929, 0.763], ["Nb", 0.1742, 0.3719, 0.8882], ["O", 0.415, 0.2062, 0.8438], ["O", 0.0253, 0.8484, 0.6494], ["B", 0.576, 0.6536, 0.6246], ["O", 0.1647, 0.4931, 0.9255], ["O", 0.7039, 0.7175, 0.7679], ["O", 0.3223, 0.5148, 0.6929], ["O", 0.16, 0.8254, 0.9662], ["B", 0.4975, 0.3784, 0.734], ["O", 0.5519, 0.1764, 0.9277], ["O", 0.6062, 0.4719, 0.7523], ["O", 0.6692, 0.3374, 0.9658], ["B", 0.7114, 0.6127, 0.7521], ["O", 0.5847, 0.5737, 0.8764], ["O", 0.9049, 0.8996, 0.7197], ["Nb", 0.5007, 0.1823, 0.6323]]}, "definitions": "The barrier for holes is the channel's valence edge less the insulator's, and that for electrons is the insulator's conduction edge less the channel's. By our own rule, the glass's valence edge passes over one filled level for every 20 anions, which in oxides usually puts it 0.2 to 0.7 eV under the highest, and with nitrogen can put it further. Its conduction edge passes over up to as many empty levels that are spread over fewer than ten atoms.", "run_times": ["r²SCAN and HSE06 on the channel's crystal (8 atoms): 8 s on 16 vCPUs (Intel Xeon).", "melt, quench and vibrations of the glass with PET-MAD, 6 runs (112 atoms): 1,916 to 3,108 s each on 4 vCPUs (AMD EPYC).", "r²SCAN relaxation of the glass in the DFT code, 6 runs (112 atoms): 292 to 1,281 s each on 16 vCPUs (AMD EPYC, Intel Xeon).", "levels of the glass in the DFT code, once with HSE06 and twice with dielectric-dependent PBE0, 6 runs (112 atoms): 316 to 474 s each on 16 vCPUs (AMD EPYC, Intel Xeon).", "melt and quench of the insulator on the channel with PET-MAD, 10 runs (292 atoms): 987 to 1,894 s each on 16 vCPUs (AMD EPYC, Intel Xeon).", "r²SCAN relaxation of the stack in the DFT code, 10 runs (388 atoms): 258 to 511 s each on 16 vCPUs (AMD EPYC, Intel Xeon)."]}